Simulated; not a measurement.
{"formula": "MgTa2S4", "space_group": "Imm2", "property": "lattice thermal conductivity", "of": {"temperature_K": 600}, "method": {"name": "the phonons' Boltzmann equation with three-phonon, four-phonon and isotope scattering, and wave-like tunnelling between branches, on forces from r²SCAN", "program": "The DFT code, phono3py 4.13 and FourPhonon 1.3, with our own scripts for the force constants", "known_error": "In our test of r²SCAN near 300 K on 44 crystals that are bonded in three dimensions, it lay typically 13% above single crystals' measured values and 50% above polycrystals', and one in ten was off by a factor of 2."}, "notes": ["The crystal is taken as perfectly ordered, and any mixing of its elements on one kind of site, as in a solid solution, would usually lower the conductivity, and greatly if their masses differ widely.", "The conductivity is a mean over directions, for the perfect lattice as it is at 0 K, whether or not that survives to this temperature.", "The force constants were fitted to the forces in 206 randomly displaced supercells, with Born charges found by perturbation theory with r²SCAN.", "The strongest bonds set the cubic forces' share, which says little of a loosely held atom.", "The carriers' medians are weighted by the heat that each mode carries, and that of the free path needn't be the product of the other two. These medians follow whichever modes still carry the heat, so more scattering can raise them.", "The carriers' speed along a direction is only its part that way, and the figures that name no direction are of the mean.", "Branches are counted from the lowest at each wavevector.", "The phonons' mesh has 1,530 wavevectors, and a listed mode's share of the heat is that of all its equivalent wavevectors together. The modes nearest Γ also stand for the longer waves that the mesh misses, so their shares, and those of the lowest frequencies, depend on the mesh.", "Tunnelling between branches is in the conductivity, and is left out of the shares of the heat and of the medians.", "An element's sites are numbered in the order in which the structure lists them.", "Wavevectors q are in the reciprocal axes of the conventional cell. After ≡ comes the shortest equivalent one.", "The values leave out spin–orbit coupling.", "The remaining notes are on the crystal's structure and ground state.", "The crystal lies 50 meV per atom above another structure of this formula, one from our own calculations in space group Pnnm."], "caution": "Some of these results are doubtful; see the notes after them.", "structure": {"cell": {"a": 3.345, "b": 13.377, "c": 5.734}, "sites": [["Mg", "2a", 0, 0, 0], ["Ta", "4d", 0, 0.2522, 0.0098], ["S", "4d", 0, 0.1326, 0.677], ["S", "4d", 0, 0.3687, 0.674]], "relaxed_in": "r²SCAN", "starting_structure": "a calculated one, made by putting other elements into a structure from the Materials Project or the Crystallography Open Database and relaxing it with the learned potential PET-OMat"}, "values": {"conductivity_W_per_m_K": 7.0, "conductivity_by_axis_W_per_m_K": {"a": 9.5, "b": 2.8, "c": 8.8}, "isotopically_pure_conductivity_W_per_m_K": 7.0, "conductivity_in_100_nm_grains_W_per_m_K": 4.9, "conductivity_by_axis_within_one_100_nm_grain_W_per_m_K": {"a": 6.8, "b": 1.8, "c": 6.1}, "frequency_below_which_heat_is_carried_in_100_nm_grains_cm-1": {"50%": 89, "90%": 131}, "percent_of_heat_by_the_lowest_three_branches_in_100_nm_grains": 78, "lattice_thermal_diffusivity_mm2_per_s": 3.2, "isochoric_heat_capacity_MJ_per_m3_K": 2.18, "heat_carriers": {"median_free_path_nm": 30, "median_speed_km_per_s": 3.1, "median_lifetime_ps": 9.9, "percent_of_heat_capacity_that_carries_half_the_heat": 1.9}, "heat_carriers_along_the_best_direction": {"median_speed_km_per_s": 2.6, "median_lifetime_ps": 9.2, "percent_of_heat_capacity_that_carries_half_the_heat": 1.3}, "heat_carriers_along_the_worst_direction": {"median_speed_km_per_s": 3.2, "median_lifetime_ps": 14, "percent_of_heat_capacity_that_carries_half_the_heat": 0.14}, "frequency_below_which_heat_is_carried_cm-1": {"50%": 76, "90%": 125}, "percent_of_heat_by_frequency_cm-1": {"0 to 40": 20, "40 to 60": 14, "60 to 80": 21, "80 to 100": 17, "100 to 120": 15, "120 to 140": 10, "over 140": 5}, "percent_of_heat_by_branch": {"1": 16, "2": 33, "3": 34, "4": 6, "5": 6, "6": 2, "7 to 21": 4}, "modes_that_carry_the_most_heat": [{"branch": 3, "at": "q = (0, 0, 1/9)", "equivalent_wavevectors": 2, "frequency_cm-1": 36, "speed_km_per_s": 5.5, "lifetime_ps": 49, "percent_of_heat": 2.0}, {"branch": 3, "at": "q = (1/17, 0, 1/9)", "equivalent_wavevectors": 4, "frequency_cm-1": 48, "speed_km_per_s": 5.3, "lifetime_ps": 32, "percent_of_heat": 1.9}, {"branch": 3, "at": "q = (1/17, 0, 0)", "equivalent_wavevectors": 2, "frequency_cm-1": 33, "speed_km_per_s": 5.5, "lifetime_ps": 49, "percent_of_heat": 1.8}, {"branch": 3, "at": "q = (0, 1/5, 0)", "equivalent_wavevectors": 2, "frequency_cm-1": 26, "speed_km_per_s": 5.0, "lifetime_ps": 75, "percent_of_heat": 1.8}, {"branch": 2, "at": "q = (0, 1/5, 1/9)", "equivalent_wavevectors": 4, "frequency_cm-1": 26, "speed_km_per_s": 3.8, "lifetime_ps": 48, "percent_of_heat": 1.4}, {"branch": 3, "at": "q = (1/17, 1/5, 1/9)", "equivalent_wavevectors": 8, "frequency_cm-1": 49, "speed_km_per_s": 5.2, "lifetime_ps": 13, "percent_of_heat": 1.3}, {"branch": 2, "at": "q = (0, 0, 1/9)", "equivalent_wavevectors": 2, "frequency_cm-1": 22, "speed_km_per_s": 3.4, "lifetime_ps": 79, "percent_of_heat": 1.2}, {"branch": 2, "at": "q = (1/17, 1/5, 0)", "equivalent_wavevectors": 4, "frequency_cm-1": 24, "speed_km_per_s": 4.1, "lifetime_ps": 38, "percent_of_heat": 1.2}], "heat_capacity_weighted_anharmonic_linewidth_percent_of_frequency": 2.6, "cubic_forces_at_classical_thermal_displacements_percent_of_harmonic": 20, "four_phonon_percent_of_heat_carrying_phonons_scattering": 10, "tunnelling_percent_of_conductivity": 2}, "ground_state": {"method": "r²SCAN", "program": "dft", "energy_above_hull_meV_per_atom": 50, "magnetic_order": "none"}, "notes_on_the_results": {"notes": ["The conductivity would be 12% higher without four-phonon scattering, and 4% lower in the relaxation-time approximation.", "Our own correction for the longest sound waves, which phono3py's mesh samples poorly, gives 8% of the conductivity.", "The grains' walls are taken to scatter every phonon. The conductivity in grains includes 0.16 W/(m K) of tunnelling, which was calculated again with the walls' scattering added to the modes' widths. The values by axis within one grain include tunnelling.", "By the fitted force constants, the lowest optical mode at Γ is 120 cm⁻¹, moving the atoms mostly along a, with 80% of its kinetic energy on Ta and 20% on S (12% on S1); and the lowest mode of the waves that double the cell, at the zone-boundary point q = (0, 0, 1) ≡ (0, 1, 0), is 10 cm⁻¹, moving the atoms mostly along a, with 75% of its kinetic energy on Ta and 25% on S (14% on S1 and 12% on S2). Under 40 cm⁻¹ the fit can be off by tens of cm⁻¹, and can hide a weak instability. A mode can be low because its atoms are heavy, so these shares needn't show which atom is held most loosely.", "In its harmonic spectrum, by frozen waves, a mode at Γ or on the zone's boundary is too soft, beside the calculation's noise, to be sure of its frequency or that it's real.", "The remaining notes are on the crystal's structure and ground state.", "In r²SCAN, a gap as narrow as this crystal's is often half the real one, or less."]}, "run_times": {"this_property": ["Drawing of randomly displaced supercells: 2 s on 4 vCPUs (AMD EPYC).", "r²SCAN single point, 210 runs: from 7 s (21 atoms, 48 k-points) to 32 s (35 atoms, 45 k-points) on 16 vCPUs, summing to 53 min.", "r²SCAN DFPT permittivity and Born charges with their ground state (7 atoms, 432 k-points, further k-points of its own for the field's response): 25 s on 16 vCPUs (AMD EPYC).", "phono3py and FourPhonon, phonon Boltzmann transport with three-phonon scattering and randomly sampled four-phonon processes, after a fit of force constants to given forces (7 atoms, 1,530 three-phonon q-points): 3.8 min on 16 vCPUs (AMD EPYC).", "Together these used 15 vCPU-hours."]}}